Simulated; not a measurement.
{"material": "amorphous Si₉₀Y₁₀ oxynitride with 63% N", "family": "silicate glasses and oxynitrides", "design": {"base": "Si", "second": "Y", "second_percent": 10, "third": null, "third_percent": 0, "fourth": null, "fourth_percent": 0, "nitrogen": 63}, "nominal_atomic_percent": {"N": 37.63, "O": 22.1, "Si": 36.25, "Y": 4.03}, "method": "One cell of this glass, which learned potentials quenched from the melt and DFT then relaxed. One cell's values scatter about the glass's. Springs kept the hot anions from pairing. So fast a quench leaves more disorder than a real glass has, and the composition may really crystallise or unmix. VASP then calculated the cells in r²SCAN+rVV10 at one k-point, without spin. A learned potential proposes how the ions follow a strain or a field, and directions in which it slides are pinned. That can leave one cell's modulus a fifth too high. The moduli are Voigt's averages, an upper bound. Neighbours are counted within 1.32 times the cation's usual distance to its three nearest anions, and their means are over the cations. The mean bond length averages each kind of bond's median. The formation energy is from the elements' crystals and molecules, with no correction. The electrons' responses are plain r²SCAN's. The spectrum is of independent electrons on a finer mesh, with the empty bands raised by HSE06's shift. Tauc's line is fitted where α is 30,000 to 200,000 per cm, and no gap is given where it ends well below the cells' lowest transitions. The index is at 633 nm, from ε∞ in a finite field, with that spectrum's dispersion.", "check_against_measurements": {"summary": "Against measurements on dense films and bulk glasses of oxides and oxynitrides, this method's mean error, and its root-mean-square error in a change, were: density 1% low and 5% (45 cases); Young's modulus 18% low and 21% (29 cases); index 1% high and 3% (34 cases); dielectric constant κ 3% low and 37% (76 cases); Tauc gap 13% low and 23% (31 cases, and 1 with no value). Over amorphous materials of all sorts, they were 1% high and 2% for 50 bond lengths, and 1% high and 13% for 53 coordination numbers. No formation energy or thermal conductivity was compared.", "properties": {"density": {"bar": "met", "least_change_taken_as_resolved": "12%"}, "Young's modulus": {"bar": "missed, with an error in a change of 21% (23% among films), against a bar of 11% and 64% for predicting no change", "least_change_taken_as_resolved": "26%"}, "refractive index": {"bar": "missed, with an error in a change of 4.1% among films, against a bar of 3.5% and 19% for predicting no change", "least_change_taken_as_resolved": "7%"}, "dielectric constant κ": {"bar": "missed, with an error in a change of 37% (45% among films), against a bar of 15% and 90% for predicting no change", "least_change_taken_as_resolved": "45%"}, "Tauc gap": {"bar": "missed, with an error in a change of 23%, against a bar of 9% and 39% for predicting no change", "least_change_taken_as_resolved": "26%"}, "mean bond length": {"bar": "missed, with an error in a change of 2.7% among films, against a bar of 2% and 22% for predicting no change", "least_change_taken_as_resolved": "4%"}, "mean coordination number": {"bar": "missed, with an error in a change of 13% (15% among films), against a bar of 10% and 69% for predicting no change", "least_change_taken_as_resolved": "17%"}}}, "atoms_in_the_cell": {"N": 38, "O": 23, "Si": 37, "Y": 4}, "density_g_per_cm3": 2.935, "youngs_modulus_gpa": 155.894, "mean_coordination": 4.171, "mean_bond_length_angstrom": 1.795, "formation_energy_ev_per_atom": -1.781, "bulk_modulus_gpa": 107.408, "shear_modulus_gpa": 61.956, "failures": [], "structure_from_the_learned_potential": {"cubic_cell_side_angstrom": 10.926, "positions_angstrom": {"N": [[6.216, 4.808, 0.159], [9.758, 7.91, 0.994], [1.501, 7.237, 5.571], [7.354, 0.448, 8.997], [3.085, 9.62, 1.509], [4.904, 2.595, 6.609], [5.069, 10.54, 10.757], [3.546, 3.781, 0.94], [3.85, 3.908, 8.905], [1.26, 3.615, 9.817], [0.139, 2.531, 7.19], [1.671, 7.451, 0.328], [6.158, 10.788, 6.741], [5.349, 6.07, 8.812], [0.804, 0.204, 6.091], [6.219, 3.19, 2.342], [0.079, 10.409, 0.263], [9.236, 0.389, 6.512], [2.77, 1.649, 10.808], [0.761, 8.668, 8.904], [0.035, 3.507, 4.4], [7.588, 9.702, 0.26], [7.229, 0.663, 2.432], [3.861, 1.483, 2.474], [1.002, 2.209, 2.027], [8.296, 1.692, 0.398], [6.028, 8.819, 8.876], [9.282, 8.86, 9.303], [0.976, 4.722, 7.027], [3.782, 5.173, 6.385], [5.611, 2.123, 10.876], [10.416, 6.324, 9.78], [2.469, 6.616, 8.386], [10.467, 7.063, 7.093], [10.733, 0.513, 8.91], [5.757, 1.261, 4.481], [7.325, 7.125, 10.71], [6.588, 3.172, 8.774]], "O": [[9.311, 10.115, 2.199], [0.763, 8.777, 2.527], [7.273, 9.589, 4.198], [0.202, 5.598, 1.594], [7.76, 6.153, 2.407], [7.941, 5.389, 8.897], [2.342, 2.569, 5.591], [3.173, 9.066, 9.702], [3.641, 0.298, 6.136], [4.841, 7.816, 0.175], [4.308, 3.605, 4.178], [7.791, 9.119, 7.051], [10.33, 0.786, 3.909], [9.14, 2.792, 2.669], [4.413, 1.263, 8.751], [9.829, 3.706, 9.13], [4.941, 10.028, 3.283], [5.169, 8.155, 6.223], [8.8, 4.88, 0.425], [2.387, 10.888, 3.951], [2.993, 7.321, 2.963], [10.171, 9.132, 4.941], [9.823, 6.775, 4.398]], "Si": [[0.104, 6.713, 0.463], [10.315, 7.67, 8.639], [5.302, 3.551, 0.86], [8.191, 0.004, 1.215], [2.267, 0.686, 5.421], [10.706, 0.925, 7.338], [2.083, 7.885, 9.576], [0.774, 3.419, 5.891], [5.07, 2.385, 3.386], [7.1, 1.903, 9.933], [0.418, 3.73, 8.379], [4.956, 2.731, 8.288], [6.358, 10.782, 3.669], [6.122, 9.048, 7.117], [1.255, 6.405, 7.057], [7.806, 10.773, 7.299], [10.613, 9.37, 1.459], [2.186, 8.167, 1.888], [6.507, 10.133, 9.872], [6.465, 4.815, 9.321], [7.672, 2.258, 2.014], [2.849, 3.406, 10.23], [10.756, 2.244, 3.271], [3.825, 5.506, 8.105], [10.283, 10.753, 5.225], [9.263, 5.074, 9.771], [3.553, 10.716, 2.776], [3.868, 3.62, 5.748], [5.817, 7.412, 9.819], [5.138, 0.98, 6.056], [4.341, 1.09, 10.386], [7.443, 5.79, 0.85], [2.652, 2.311, 1.55], [8.527, 8.335, 10.726], [10.734, 9.931, 9.594], [10.759, 7.619, 5.475], [4.041, 9.25, 0.135]], "Y": [[9.796, 5.026, 3.049], [8.511, 8.181, 3.3], [3.641, 7.146, 5.009], [0.092, 1.779, 10.766]]}}, "structure_relaxed_by_dft": {"cubic_cell_side_angstrom": 10.909, "positions_angstrom": {"N": [[6.215, 4.79, 0.147], [9.746, 7.892, 0.987], [1.516, 7.233, 5.554], [7.348, 0.445, 8.985], [3.077, 9.607, 1.506], [4.895, 2.6, 6.594], [5.065, 10.527, 10.749], [3.544, 3.776, 0.94], [3.844, 3.906, 8.884], [1.265, 3.631, 9.804], [0.144, 2.532, 7.177], [1.663, 7.456, 0.32], [6.146, 10.766, 6.732], [5.353, 6.056, 8.787], [0.798, 0.2, 6.087], [6.207, 3.184, 2.34], [0.042, 10.412, 0.276], [9.22, 0.387, 6.5], [2.765, 1.654, 10.79], [0.759, 8.668, 8.89], [0.028, 3.508, 4.389], [7.571, 9.683, 0.273], [7.222, 0.654, 2.441], [3.849, 1.476, 2.483], [0.994, 2.212, 2.014], [8.259, 1.689, 0.402], [6.017, 8.805, 8.86], [9.263, 8.849, 9.286], [0.974, 4.722, 7.015], [3.772, 5.173, 6.373], [5.592, 2.128, 10.845], [10.409, 6.307, 9.758], [2.467, 6.612, 8.376], [10.463, 7.064, 7.073], [10.713, 0.526, 8.904], [5.75, 1.263, 4.481], [7.316, 7.109, 10.686], [6.586, 3.165, 8.751]], "O": [[9.284, 10.079, 2.217], [0.762, 8.76, 2.528], [7.259, 9.566, 4.215], [0.212, 5.581, 1.587], [7.73, 6.146, 2.408], [7.953, 5.373, 8.874], [2.334, 2.563, 5.571], [3.176, 9.063, 9.686], [3.63, 0.3, 6.129], [4.83, 7.79, 0.171], [4.291, 3.603, 4.166], [7.777, 9.089, 7.03], [10.321, 0.783, 3.898], [9.127, 2.784, 2.664], [4.408, 1.258, 8.729], [9.822, 3.666, 9.148], [4.934, 10.007, 3.287], [5.155, 8.122, 6.221], [8.791, 4.873, 0.435], [2.374, 10.851, 3.948], [2.994, 7.298, 2.946], [10.158, 9.116, 4.92], [9.825, 6.758, 4.38]], "Si": [[0.108, 6.699, 0.457], [10.298, 7.66, 8.62], [5.292, 3.549, 0.858], [8.183, 10.907, 1.221], [2.257, 0.677, 5.413], [10.686, 0.929, 7.329], [2.084, 7.887, 9.551], [0.768, 3.422, 5.878], [5.059, 2.379, 3.383], [7.089, 1.901, 9.913], [0.426, 3.73, 8.365], [4.949, 2.729, 8.27], [6.351, 10.763, 3.677], [6.106, 9.031, 7.108], [1.266, 6.402, 7.041], [7.795, 10.747, 7.291], [10.59, 9.355, 1.468], [2.181, 8.153, 1.878], [6.496, 10.116, 9.861], [6.473, 4.805, 9.294], [7.653, 2.251, 2.02], [2.851, 3.409, 10.215], [10.742, 2.243, 3.266], [3.822, 5.505, 8.09], [10.266, 10.734, 5.215], [9.264, 5.055, 9.763], [3.543, 10.693, 2.775], [3.86, 3.621, 5.736], [5.812, 7.395, 9.797], [5.127, 0.979, 6.052], [4.328, 1.083, 10.365], [7.422, 5.78, 0.848], [2.651, 2.312, 1.554], [8.509, 8.324, 10.707], [10.708, 9.923, 9.583], [10.755, 7.61, 5.456], [4.042, 9.236, 0.139]], "Y": [[9.771, 5.017, 3.037], [8.49, 8.161, 3.306], [3.65, 7.12, 4.975], [0.062, 1.81, 10.748]]}}, "run_times": ["melt and quench on the learned potential PET-MAD-S 1.6, 6 runs (99 to 102 atoms): 4,426 to 4,807 s each on 4 vCPUs (AMD EPYC).", "r²SCAN+rVV10 relaxation in VASP, 6 runs (99 to 102 atoms): 264 to 382 s each on 16 vCPUs (AMD EPYC, Intel Xeon).", "r²SCAN response to a field in VASP, 4 runs (99 to 102 atoms): 745 to 1,126 s each on 16 vCPUs (AMD EPYC, Intel Xeon).", "r²SCAN+rVV10 force constants in VASP, 4 runs (99 to 102 atoms): 388 to 650 s each on 16 vCPUs (AMD EPYC, Intel Xeon).", "r²SCAN+rVV10 elastic constants in VASP, 6 runs (99 to 102 atoms): 512 to 782 s each on 16 vCPUs (AMD EPYC, Intel Xeon).", "HSE06 levels in VASP, 4 runs (99 to 102 atoms): 119 to 209 s each on 16 vCPUs (AMD EPYC).", "r²SCAN optical spectrum in VASP, 4 runs (99 to 102 atoms): 535 to 848 s each on 16 vCPUs (AMD EPYC, Intel Xeon)."]}